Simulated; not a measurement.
{"formula": "BaMgTe2O7", "space_group": "Ama2", "property": "point defect", "of": {"defect": "C on O's site", "site": ["O", "4b", 0.25, 0.4857, 0.9641]}, "method": {"name": "HSE06 supercell at one k-point, with the atoms held where r²SCAN left them after a search in PBEsol, and corrected for its size", "program": "VASP 6.6.1, with our DFT code for the band gap and the permittivities, and pydefect 0.10.1 for the correction"}, "notes": ["VASP then ran HSE06 on seven of the defect's structures and on the perfect cell, with the atoms held. Those are the states that were stable in r²SCAN or might become so, and the hybrid hasn't tested any other charge. The valence-band top is the perfect cell's highest level, moved by r²SCAN's step from its k-point to the true top, and the gap of 3.8 eV is HSE06's by our DFT code. These values leave out spin–orbit coupling, which hardly changes the ground state's gap.", "The remaining notes are on the crystal's structure and ground state.", "The gap in r²SCAN is typically 20 to 30% too narrow, by our tests."], "caution": "Some of these results are doubtful; see the notes after them.", "values": {"host_band_gap_eV": 3.81, "stable_charges": null, "transition_levels": [{"charges": "+4/+2", "above_valence_band_eV": 1.75, "below_conduction_band_eV": 2.07}, {"charges": "+2/0", "above_valence_band_eV": 2.18, "below_conduction_band_eV": 1.63}, {"charges": "0/-1", "above_valence_band_eV": null, "below_conduction_band_eV": null}]}, "structure": {"cell": {"a": 5.579, "b": 15.279, "c": 7.324}, "sites": [["Ba", "4b", 0.25, 0.2088, 0], ["Mg", "4b", 0.25, 0.1175, 0.4856], ["Te", "4b", 0.25, 0.4221, 0.7383], ["Te", "4b", 0.25, 0.4263, 0.2553], ["O", "4a", 0, 0, 0.125], ["O", "4b", 0.25, 0.364, 0.4975], ["O", "4b", 0.25, 0.4857, 0.9641], ["O", "8c", 0.0057, 0.1439, 0.6879], ["O", "8c", 0.0061, 0.3444, 0.8089]], "relaxed_in": "r²SCAN", "starting_structure": "a measured one from the Crystallography Open Database"}, "ground_state": {"method": "r²SCAN", "program": "our DFT code", "energy_above_hull_meV_per_atom": 0, "magnetic_order": "none"}, "notes_on_the_results": {"notes": ["Charges from +4 to −2 were calculated, in a supercell of 88 atoms whose images lie 10.1 Å apart. There, at one mean-value k-point, away from Γ, VASP relaxed 26 defect structures with PBEsol, and then, with r²SCAN, the best at each charge that the defect held. A relaxation stops, often at its first step in the second functional, once it is predicted to gain under 4 meV more in the first or 8 meV in the second, and that gain is counted. One that runs out of steps may have up to 50 meV left. The size correction (after Kumagai and Oba) uses a static permittivity of 9.1 to 18.9 by axis. Of three sites it is on the one that is lowest at a charge of −2, by 1.62 and 1.99 eV in PBEsol. Its other charges were started only there, and on another site its levels may differ. Of the five sites that O has, only three were calculated.", "The study in r²SCAN has these doubts. At a charge of −1, but for the move of the conduction-band bottom to HSE06's, electrons are bound hardly more deeply than in the perfect crystal, if at all, and may lie on the host. So that charge isn't counted. Whether a charge more negative than 0 is stable isn't known, since that turns on an energy that this method can't give. The hybrid ran only on its structures, so a level beside a charge of −1 isn't settled here either.", "As the Fermi level rises through the gap, the defect's charge seems to go from +4 to +2, then 0, then −1. (+4/+2) lies 1.75 eV above the valence-band top and 2.07 eV below the conduction-band bottom. It takes more than one electron at once (negative U), and there the charge +3 lies 0.16 eV higher. (+2/0) lies 2.18 eV above the valence-band top and 1.63 eV below the conduction-band bottom. It takes more than one electron at once (negative U), and there the charge +1 lies 0.24 eV higher. (0/−1) isn't settled, and came out 3.05 eV above the valence-band top and 0.76 eV below the conduction-band bottom.", "Counting from the valence-band top, the study from r²SCAN's energies, in the same gap, has (+4/+2) at 1.82 eV; (+2/0) at 2.32 eV; (0/−1) at 3.02 eV. Not all of that study's levels are settled.", "At a charge of −1, with one unpaired electron and 82% of the atoms' spin on one Te and four O, it has 3 O at 1.27 to 1.30 Å, where O had 2 Te at 1.92 to 2.32 Å and 1 Mg at 2.02 Å (of which 1 Mg is now 4.37 Å away and 2 Te are now 2.92 to 2.99 Å away), and lies 2.3 Å off the site, and 2 O atoms have moved 1.2 to 1.4 Å towards the defect's site. At a charge of 0, it has 3 O at 1.27 to 1.30 Å, where O had 2 Te at 1.92 to 2.32 Å and 1 Mg at 2.02 Å (of which 1 Mg is now 4.22 Å away and 2 Te are now 2.90 to 2.97 Å away), and lies 2.3 Å off the site, and one O atom has moved 1.4 Å towards the defect's site. At a charge of +2, it has 3 O at 1.27 to 1.30 Å, where O had 2 Te at 1.92 to 2.32 Å and 1 Mg at 2.02 Å (of which 1 Mg is now 4.09 Å away and 2 Te are now 2.90 to 3.02 Å away), and lies 2.2 Å off the site, and one O atom has moved 1.4 Å towards the defect's site. At a charge of +4, it has 3 O at 1.27 to 1.30 Å, where O had 2 Te at 1.92 to 2.32 Å and 1 Mg at 2.02 Å (of which 1 Mg is now 3.81 Å away and 2 Te are now 2.92 to 2.96 Å away), and lies 2.1 Å off the site, and 2 O atoms have moved 1.0 to 1.3 Å off their sites.", "At a charge of −1, HSE06 leaves a force of 0.9 eV/Å, net of any in the perfect cell, on an atom, so that state might gain up to some tenths of an eV by relaxing.", "At a charge of −1, 0, +2 and +4 it has moved so far that it is really an interstitial beside a vacancy. Only the nearest neighbours are listed, so longer bonds may be left out.", "HSE06 often makes so wide a gap too narrow, by a few tenths of an eV or, in the widest, by over 2 eV, so levels may lie further from one edge or both than is given, and one just inside the true gap may be missed."], "on_the_method": {"known_error": "Only two deep acceptors' levels were checked, which were 0.06 and 0.13 eV deeper than measured."}}, "run_times": {"this_property": ["Our DFT code, r²SCAN single point (22 atoms, 36 k-points): 17 s on 4 vCPUs (AMD EPYC).", "Our DFT code, HSE06 single point with band energies (22 atoms, 36 k-points, bands at 1 k-point): 2.0 min on 16 vCPUs (AMD EPYC).", "Our DFT code, r²SCAN single point with band energies (22 atoms, 64 k-points, bands at 4 k-points): 23 s on 4 vCPUs (AMD EPYC).", "Our DFT code, r²SCAN DFPT Γ-point phonons, permittivity and Born charges with their ground state (22 atoms, 48 k-points, further k-points of its own for the field's response): 2.4 min on 16 vCPUs (AMD EPYC).", "pydefect, finite-size charge corrections, 34 runs: 2 to 5 s each on 4 vCPUs, summing to 97 s.", "Its runs, timed or not, include those on the perfect crystal, and the semilocal search for the defect's structures."]}}